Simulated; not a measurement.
{"series": "infrared bands: recombinative desorption, as the site changes (reaction: Cl* + H* → HCl(g); crystal: Si₀.₇₅Ge₀.₂₅; face: (001)-2×1; cover of the other sites: none)", "what_changes": "the site", "about": "These values are gathered from the members' own records, and the series may have further members that aren't given here. A pair of members is compared in the methods that have both. The methods disagree on it if two put it in opposite orders, each by more than any stated margin, and it's otherwise too close to tell if one is within that margin. Signs are counted likewise. A percentage is null where the mean size is within the margin. Agreement between methods doesn't show that they're right.", "quantities": [{"quantity": "the harmonic wavenumber of the mean A–H stretch of AH, before the step, in cm⁻¹", "methods_and_checks": ["Plane-wave PAW DFT on slabs in VASP 6.6.1, with each method's force constants at its own minimum, for the atoms around the named group alone. In the quantity's name, M stands for an added group's central atom, A for one of the face's own atoms other than C, N, O or a chalcogen, and Hal for a halogen. A mean is over r²SCAN+rVV10's modes of that motion, by our code's assignment, whatever their phase or intensity, so neither it nor a highest mode need be where a member's band peaks. The other methods' modes are matched to those. Anharmonicity, which these values lack, lowers a stretch of H by about 4%, or more if it's hydrogen-bonded. Against 31 measured bands of groups on semiconductors, r²SCAN+rVV10's wavenumbers (with anharmonicity for stretches of H, and otherwise harmonic) are a median 0.6% off, or 12 cm⁻¹, with 12 too high. 30 are within 6%, and the worst is 7% off. Of 23 differences of 20 cm⁻¹ or more between like bands, 23 have the right sign, and their median error is 30%. That passed our marks, which were a median of 2.5%, nine in ten within 6%, four signs in five, and differences to 50%."], "members": [{"member": "at neighbouring atoms of two dimers in one row (Si–Cl and Si–H)", "note": "Here it's the mean Si–H stretch of SiH on three Si.", "r²SCAN+rVV10": 2178.0, "rev-vdW-DF2": 2100.0, "PBEsol": 2109.0}, {"member": "at the two atoms of one dimer (Si–Cl and Si–H)", "note": "Here it's the mean Si–H stretch of SiH on three Si.", "r²SCAN+rVV10": 2174.0, "rev-vdW-DF2": 2096.0, "PBEsol": 2107.0}], "agreement": {"margin": 10.0, "all methods": {"on_each_member's_sign": {"agree": 2, "disagree": 0}, "on_each_pair's_order": {"agree": 0, "disagree": 0, "too_close_to_tell": 1}}, "rev-vdW-DF2 against r²SCAN+rVV10": {"on_each_member's_sign": {"agree": 2, "disagree": 0}, "on_each_pair's_order": {"agree": 0, "disagree": 0, "too_close_to_tell": 1}, "mean_difference": -78.0, "mean_absolute_difference_as_percent_of_the_mean_size": 3.6, "mean_absolute_difference_in_changes_between_members_as_percent_of_their_mean_size": null}, "PBEsol against r²SCAN+rVV10": {"on_each_member's_sign": {"agree": 2, "disagree": 0}, "on_each_pair's_order": {"agree": 0, "disagree": 0, "too_close_to_tell": 1}, "mean_difference": -68.0, "mean_absolute_difference_as_percent_of_the_mean_size": 3.1, "mean_absolute_difference_in_changes_between_members_as_percent_of_their_mean_size": null}}}, {"quantity": "the harmonic wavenumber of the highest heavy-atom stretch of Hal on A, before the step, in cm⁻¹", "methods_and_checks": ["Plane-wave PAW DFT on slabs in VASP 6.6.1, with each method's force constants at its own minimum, for the atoms around the named group alone. In the quantity's name, M stands for an added group's central atom, A for one of the face's own atoms other than C, N, O or a chalcogen, and Hal for a halogen. A mean is over r²SCAN+rVV10's modes of that motion, by our code's assignment, whatever their phase or intensity, so neither it nor a highest mode need be where a member's band peaks. The other methods' modes are matched to those. Anharmonicity, which these values lack, lowers a stretch of H by about 4%, or more if it's hydrogen-bonded. Against 31 measured bands of groups on semiconductors, r²SCAN+rVV10's wavenumbers (with anharmonicity for stretches of H, and otherwise harmonic) are a median 0.6% off, or 12 cm⁻¹, with 12 too high. 30 are within 6%, and the worst is 7% off. Of 23 differences of 20 cm⁻¹ or more between like bands, 23 have the right sign, and their median error is 30%. That passed our marks, which were a median of 2.5%, nine in ten within 6%, four signs in five, and differences to 50%."], "members": [{"member": "at neighbouring atoms of two dimers in one row (Si–Cl and Si–H)", "note": "Here it's the highest heavy-atom stretch of Cl on Si.", "r²SCAN+rVV10": 507.0, "rev-vdW-DF2": 478.0, "PBEsol": 495.0}, {"member": "at the two atoms of one dimer (Si–Cl and Si–H)", "note": "Here it's the highest heavy-atom stretch of Cl on Si.", "r²SCAN+rVV10": 521.0, "rev-vdW-DF2": 492.0, "PBEsol": 507.0}], "agreement": {"margin": 10.0, "all methods": {"on_each_member's_sign": {"agree": 2, "disagree": 0}, "on_each_pair's_order": {"agree": 1, "disagree": 0}}, "rev-vdW-DF2 against r²SCAN+rVV10": {"on_each_member's_sign": {"agree": 2, "disagree": 0}, "on_each_pair's_order": {"agree": 1, "disagree": 0}, "mean_difference": -29.0, "mean_absolute_difference_as_percent_of_the_mean_size": 5.6, "mean_absolute_difference_in_changes_between_members_as_percent_of_their_mean_size": 0.0}, "PBEsol against r²SCAN+rVV10": {"on_each_member's_sign": {"agree": 2, "disagree": 0}, "on_each_pair's_order": {"agree": 1, "disagree": 0}, "mean_difference": -13.0, "mean_absolute_difference_as_percent_of_the_mean_size": 2.5, "mean_absolute_difference_in_changes_between_members_as_percent_of_their_mean_size": 14.3}}}]}